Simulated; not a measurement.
{"series": "Loss of OiPr from Zr(OiPr)2Z2 as a radical, in the gas", "what_changes": "the ligand Z, which stays", "about": "These values are gathered from the members' own records, and the series may have further members that aren't given here. A pair of members is compared in the methods that have both. The methods disagree on it if two put it in opposite orders, each by more than any stated margin, and it's otherwise too close to tell if one is within that margin. Signs are counted likewise. A percentage is null where the mean size is within the margin. Agreement between methods doesn't show that they're right.", "quantities": [{"quantity": "the reaction's enthalpy at 298 K, in kJ/mol", "methods_and_checks": ["Single points, in Gaussian bases, on PBE0-D3(BJ) structures, with shared vibrational and spin–orbit terms. CCSD(T) is in a triple-zeta basis, with MP2's correction to quadruple zeta. A member may never have been made. The check that follows covers only the members that are marked as within it. On 30 measured transition metals' bond enthalpies (nearly all to F, Cl or methyl, and none of them to Zr or Hf), ωB97M-V is off by a mean of 18 kJ/mol (4.8%), and passes the marks that were set beforehand."], "members": [{"member": "ZrCp2(OiPr)2 (Z = Cp)", "ωB97M-V": 402.8, "PBE0-D3(BJ)": 383.3, "r²SCAN-D4": 385.6, "ωB97M(2)": 409.5}, {"member": "ZrCl2(OiPr)2 (Z = Cl)", "ωB97M-V": 486.8, "PBE0-D3(BJ)": 473.9, "r²SCAN-D4": 470.5, "ωB97M(2)": 493.9, "CCSD(T)": 498.2}, {"member": "Zr(NMe2)2(OiPr)2 (Z = NMe2, dimethylamido)", "ωB97M-V": 487.1, "PBE0-D3(BJ)": 466.1, "r²SCAN-D4": 461.1, "ωB97M(2)": 489.2, "CCSD(T)": 492.1}], "agreement": {"margin": 4.0, "all methods": {"on_each_member's_sign": {"agree": 3, "disagree": 0}, "on_each_pair's_order": {"agree": 2, "disagree": 0, "too_close_to_tell": 1}}, "PBE0-D3(BJ) against ωB97M-V": {"on_each_member's_sign": {"agree": 3, "disagree": 0}, "on_each_pair's_order": {"agree": 2, "disagree": 0, "too_close_to_tell": 1}, "mean_difference": -17.8, "mean_absolute_difference_as_percent_of_the_mean_size": 3.9, "mean_absolute_difference_in_changes_between_members_as_percent_of_their_mean_size": 9.6}, "r²SCAN-D4 against ωB97M-V": {"on_each_member's_sign": {"agree": 3, "disagree": 0}, "on_each_pair's_order": {"agree": 2, "disagree": 0, "too_close_to_tell": 1}, "mean_difference": -19.8, "mean_absolute_difference_as_percent_of_the_mean_size": 4.3, "mean_absolute_difference_in_changes_between_members_as_percent_of_their_mean_size": 11.5}, "ωB97M(2) against ωB97M-V": {"on_each_member's_sign": {"agree": 3, "disagree": 0}, "on_each_pair's_order": {"agree": 2, "disagree": 0, "too_close_to_tell": 1}, "mean_difference": 5.3, "mean_absolute_difference_as_percent_of_the_mean_size": 1.2, "mean_absolute_difference_in_changes_between_members_as_percent_of_their_mean_size": 5.9}, "CCSD(T) against ωB97M-V": {"on_each_member's_sign": {"agree": 2, "disagree": 0}, "on_each_pair's_order": {"agree": 0, "disagree": 0, "too_close_to_tell": 1}, "mean_difference": 8.2, "mean_absolute_difference_as_percent_of_the_mean_size": 1.7, "mean_absolute_difference_in_changes_between_members_as_percent_of_their_mean_size": null}}}, {"quantity": "the length of the bond that breaks, in Å", "methods_and_checks": ["Relaxed in PBE0-D3(BJ), in the DFT code. On 33 measured gas-phase bond lengths, PBE0-D3(BJ) is off by a mean of 0.009 Å (0.5%), and passes the marks that were set beforehand."], "members": [{"member": "ZrCp2(OiPr)2 (Z = Cp)", "PBE0-D3(BJ)": 1.955}, {"member": "ZrCl2(OiPr)2 (Z = Cl)", "PBE0-D3(BJ)": 1.884}, {"member": "Zr(NMe2)2(OiPr)2 (Z = NMe2, dimethylamido)", "PBE0-D3(BJ)": 1.938}]}]}